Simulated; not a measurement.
{"material": "amorphous Al₂Hf₂O₇ on InAs", "family": "amorphous insulators on silicon, germanium and other cubic channels", "design": {"channel": "InAs", "host": "Al", "guest": "Hf", "share": 0.5, "nitrogen": 0}, "what": "one periodic stack of amorphous Al₂Hf₂O₇ and InAs(001), with two interfaces", "formula": "Al30Hf30In48As40O117", "method": "A stack is periodic, with two abrupt interfaces on InAs(001), and has no native oxide, interlayer, hydrogen or fixed charge. Both of the channel's faces end in In. The insulator has just enough extra anions to take the electrons of the faces' cut bonds. The insulator was melted and quenched between the faces by the learned potential PET-MAD, with every mass set to 25 u, under restraints that keep the channel whole, its back bonds free of anions, the anions apart and the film unpolarised. Then r²SCAN relaxed it for up to about eight steps at one k-point, with the channel's inner planes held, and lined up the two sides by the potentials at their atoms. The insulator's edges are medians over 6 cells of the glass alone, which PET-MAD quenched and r²SCAN relaxed. They are from PBE0 with 1/ε∞ of exact exchange, in one snapshot of PET-MAD's zero-point and 300 K vibrations. The channel's edges are HSE06's at r²SCAN's lattice, with the valence edge raised as spin–orbit coupling raises r²SCAN's. The code is our DFT code, but for the channel's lattice and spin–orbit shift and the glass's ε∞, which are VASP's.", "check_against_measurements": {"summary": "This method failed its check, against internal photoemission from one group on 12 channels and photoemission from seven groups on silicon. Between channels, a change in the insulator's conduction edge over the channel's valence edge was 0.68 eV off (root mean square), where 0.5 was allowed and predicting no change gives 0.70. A change of insulator was 0.69 eV off for electrons, against 0.64, and 0.87 for holes, against 0.92. Without silica, both were about twice as far off as predicting no change. Against internal photoemission, the conduction edges of insulators other than silica lay 0.5 eV too low on silicon, on average, and 0.5 eV too high on germanium. Barriers for holes were 0.7 eV too high on average, and Al₂O₃'s and HfO₂'s on silicon 0.9 to 2.3 eV too high. Nine of the alloy channels weren't compared, SiGe among them. The channel's gap, which the barrier for electrons subtracts, is unchecked, as are the density, the permittivity and the bonds.", "properties": {}}, "caveats": ["The potential feels no long-range field, and it sets where the ions near the interface end up, and so the interface's dipole. Melting eight pairs again in r²SCAN moved their mean barriers by up to 0.7 eV, and the standard errors leave that out.", "A stack has a gap if r²SCAN gives it over 0.3 eV at its one k-point. The others are averaged in, and the mean is unsound if they are the majority.", "By our own rule, a cell is partly crystallised if its cations' strongest Bragg peak is over half a perfect crystal's. Glassy ones have 0.15 to 0.4 of it, and some lie between.", "The hybrid's gaps of these glasses can miss those of real films by about 2 eV either way. Silica's is 9.9 eV against a measured 8.9 (Afanas'ev and Stesmans, 2000)."], "against_photoemission": "This very pair wasn't compared. In the check's Al₂O₃ on InAs, the insulator's conduction edge over the channel's valence edge is 0.26 eV above one group's measured value, and the barrier for holes is 0.80 eV above what follows from that group's gap of the insulator. This design may miss by another amount.", "this_stack": {"electron_barrier_ev": 3.639, "hole_barrier_ev": 2.767, "r2scan_gap_at_one_k_point_ev": 1.195}, "mean_of_all_stacks": {"electron_barrier_ev": 3.629, "hole_barrier_ev": 2.777, "percent_with_a_gap": 100.0}, "partly_crystallised": false, "strongest_bragg_peak_of_the_cations": 0.173, "mean_atom_of_the_channel_faces": {"bonds_to_insulator_anions": 2.438, "bonds_to_insulator_cations": 0.25, "bonds_along_the_face": 0.0, "share_with_under_four_bonds": 0.125}, "largest_force_left_ev_angstrom": 0.094, "quench_ps": 13.8, "structure_from_learned_potential": {"lattice_angstrom": [[12.219, 0.0, 0.0], [0.0, 12.219, 0.0], [0.0, 0.0, 32.505]], "sites_fractional": [["In", 0.0372, 0.0075, 0.4738], ["In", 0.2606, 0.2361, 0.4641], ["In", 0.0514, 0.5553, 0.4622], ["In", 0.2814, 0.7712, 0.4613], ["In", 0.5324, 0.9769, 0.4894], ["In", 0.7585, 0.2337, 0.459], ["In", 0.4935, 0.4643, 0.4745], ["In", 0.7834, 0.7742, 0.4678], ["As", 0.1415, 0.3883, 0.4235], ["As", 0.3996, 0.1122, 0.4268], ["As", 0.1404, 0.887, 0.4198], ["As", 0.3964, 0.6181, 0.4257], ["As", 0.6287, 0.3727, 0.4211], ["As", 0.8959, 0.118, 0.4194], ["As", 0.6326, 0.8824, 0.4258], ["As", 0.8869, 0.6351, 0.4207], ["In", 0.0088, 0.2624, 0.3766], ["In", 0.2645, 0.0145, 0.3749], ["In", 0.0091, 0.7608, 0.3743], ["In", 0.2612, 0.5095, 0.3752], ["In", 0.4984, 0.2473, 0.3755], ["In", 0.7532, 0.0054, 0.3757], ["In", 0.509, 0.7557, 0.3774], ["In", 0.7555, 0.5052, 0.3756], ["As", 0.125, 0.125, 0.3289], ["As", 0.375, 0.375, 0.3289], ["As", 0.125, 0.625, 0.3289], ["As", 0.375, 0.875, 0.3289], ["As", 0.625, 0.125, 0.3289], ["As", 0.875, 0.375, 0.3289], ["As", 0.625, 0.625, 0.3289], ["As", 0.875, 0.875, 0.3289], ["In", 0.0, 0.0, 0.2819], ["In", 0.25, 0.25, 0.2819], ["In", 0.0, 0.5, 0.2819], ["In", 0.25, 0.75, 0.2819], ["In", 0.5, 0.0, 0.2819], ["In", 0.75, 0.25, 0.2819], ["In", 0.5, 0.5, 0.2819], ["In", 0.75, 0.75, 0.2819], ["As", 0.125, 0.375, 0.2349], ["As", 0.375, 0.125, 0.2349], ["As", 0.125, 0.875, 0.2349], ["As", 0.375, 0.625, 0.2349], ["As", 0.625, 0.375, 0.2349], ["As", 0.875, 0.125, 0.2349], ["As", 0.625, 0.875, 0.2349], ["As", 0.875, 0.625, 0.2349], ["In", 0.0, 0.25, 0.188], ["In", 0.25, 0.0, 0.188], ["In", 0.0, 0.75, 0.188], ["In", 0.25, 0.5, 0.188], ["In", 0.5, 0.25, 0.188], ["In", 0.75, 0.0, 0.188], ["In", 0.5, 0.75, 0.188], ["In", 0.75, 0.5, 0.188], ["As", 0.125, 0.125, 0.141], ["As", 0.375, 0.375, 0.141], ["As", 0.125, 0.625, 0.141], ["As", 0.375, 0.875, 0.141], ["As", 0.625, 0.125, 0.141], ["As", 0.875, 0.375, 0.141], ["As", 0.625, 0.625, 0.141], ["As", 0.875, 0.875, 0.141], ["In", 0.9914, 0.0126, 0.0926], ["In", 0.2485, 0.252, 0.0916], ["In", 0.9947, 0.5067, 0.093], ["In", 0.2533, 0.746, 0.0967], ["In", 0.4957, 0.0032, 0.0946], ["In", 0.7555, 0.2479, 0.093], ["In", 0.5004, 0.4996, 0.0947], ["In", 0.7462, 0.7553, 0.0947], ["As", 0.1311, 0.3905, 0.0433], ["As", 0.3612, 0.1125, 0.0448], ["As", 0.1182, 0.8692, 0.0552], ["As", 0.3842, 0.6353, 0.0458], ["As", 0.6195, 0.3666, 0.0488], ["As", 0.8885, 0.1512, 0.0369], ["As", 0.6391, 0.8987, 0.0469], ["As", 0.8841, 0.6494, 0.0501], ["In", 0.9897, 0.3175, 0.9875], ["In", 0.235, 0.9687, 0.001], ["In", 0.0271, 0.782, 0.991], ["In", 0.239, 0.5377, 0.9989], ["In", 0.5129, 0.2179, 0.0039], ["In", 0.7754, 0.0142, 0.9909], ["In", 0.4771, 0.8056, 0.0105], ["In", 0.7461, 0.5131, 0.0177], ["O", 0.9213, 0.9013, 0.8911], ["O", 0.5485, 0.8205, 0.8423], ["O", 0.0511, 0.5263, 0.7084], ["O", 0.604, 0.2903, 0.5799], ["Al", 0.8533, 0.8045, 0.6004], ["O", 0.8822, 0.6642, 0.6087], ["O", 0.7224, 0.2682, 0.8096], ["O", 0.8056, 0.8445, 0.7308], ["O", 0.2369, 0.792, 0.5652], ["O", 0.7264, 0.6487, 0.669], ["O", 0.1244, 0.0047, 0.5358], ["O", 0.4712, 0.3358, 0.8727], ["O", 0.5114, 0.5805, 0.654], ["Al", 0.101, 0.3899, 0.714], ["O", 0.3542, 0.7548, 0.9041], ["Hf", 0.104, 0.6856, 0.5505], ["Hf", 0.4173, 0.709, 0.8475], ["O", 0.8551, 0.6419, 0.7433], ["Al", 0.9749, 0.4302, 0.8805], ["Hf", 0.4036, 0.4012, 0.9249], ["Al", 0.5075, 0.273, 0.6214], ["O", 0.8541, 0.4978, 0.904], ["O", 0.9603, 0.2807, 0.5664], ["Al", 0.6873, 0.381, 0.5493], ["Hf", 0.3102, 0.7573, 0.661], ["Al", 0.679, 0.9368, 0.5762], ["Hf", 0.1006, 0.9618, 0.8955], ["Hf", 0.2838, 0.0125, 0.8265], ["O", 0.7114, 0.2636, 0.518], ["Hf", 0.3051, 0.3474, 0.554], ["Hf", 0.1523, 0.2883, 0.7966], ["Al", 0.8749, 0.5619, 0.9502], ["Hf", 0.8265, 0.8104, 0.9279], ["O", 0.0181, 0.3529, 0.7598], ["O", 0.1224, 0.917, 0.9548], ["O", 0.9365, 0.6907, 0.9455], ["Hf", 0.9964, 0.4421, 0.5651], ["Hf", 0.2003, 0.6576, 0.9108], ["Hf", 0.9583, 0.5286, 0.7723], ["Hf", 0.1279, 0.551, 0.6526], ["Hf", 0.7081, 0.6958, 0.7269], ["Al", 0.3115, 0.0311, 0.7118], ["O", 0.0393, 0.3389, 0.9269], ["O", 0.5642, 0.622, 0.8582], ["Hf", 0.0809, 0.174, 0.5409], ["Al", 0.1367, 0.2624, 0.8971], ["Al", 0.6201, 0.6254, 0.5413], ["O", 0.6337, 0.1844, 0.8738], ["O", 0.8085, 0.4314, 0.7714], ["O", 0.7424, 0.713, 0.8854], ["O", 0.5577, 0.8992, 0.5508], ["O", 0.3711, 0.4709, 0.5811], ["O", 0.1257, 0.7751, 0.8764], ["O", 0.4134, 0.6704, 0.7865], ["O", 0.1885, 0.7679, 0.7666], ["O", 0.4573, 0.0512, 0.7077], ["Al", 0.8672, 0.7712, 0.7787], ["O", 0.1362, 0.7277, 0.6548], ["Hf", 0.5128, 0.2022, 0.7475], ["O", 0.6595, 0.6081, 0.5939], ["Hf", 0.3393, 0.8207, 0.7591], ["Hf", 0.5963, 0.7197, 0.6379], ["O", 0.974, 0.4366, 0.627], ["Al", 0.6579, 0.7275, 0.842], ["O", 0.4441, 0.0509, 0.8291], ["O", 0.3768, 0.7012, 0.7121], ["Hf", 0.5683, 0.9675, 0.8149], ["O", 0.6162, 0.1153, 0.9715], ["Hf", 0.5771, 0.4488, 0.6917], ["Hf", 0.5847, 0.9602, 0.7164], ["O", 0.2781, 0.2994, 0.8958], ["O", 0.5479, 0.4822, 0.9286], ["O", 0.1575, 0.6774, 0.4917], ["O", 0.9242, 0.8649, 0.6479], ["O", 0.0148, 0.7995, 0.579], ["O", 0.5782, 0.2009, 0.6589], ["O", 0.1001, 0.5352, 0.8862], ["Hf", 0.8692, 0.9612, 0.6946], ["Al", 0.3591, 0.2871, 0.8429], ["Hf", 0.9608, 0.2535, 0.6293], ["O", 0.7029, 0.0449, 0.5167], ["Hf", 0.1305, 0.707, 0.8169], ["O", 0.9388, 0.098, 0.5215], ["Al", 0.6951, 0.1352, 0.6428], ["O", 0.7098, 0.4334, 0.6605], ["Hf", 0.6718, 0.5429, 0.9003], ["Al", 0.8031, 0.4016, 0.8273], ["O", 0.588, 0.5809, 0.7343], ["Al", 0.8404, 0.9961, 0.5214], ["Hf", 0.9853, 0.1809, 0.7286], ["O", 0.4119, 0.47, 0.7238], ["O", 0.889, 0.9041, 0.484], ["O", 0.4861, 0.6779, 0.5448], ["O", 0.388, 0.2448, 0.7164], ["O", 0.8828, 0.8774, 0.9815], ["O", 0.4849, 0.2631, 0.8034], ["O", 0.2954, 0.9915, 0.7643], ["Hf", 0.6296, 0.0507, 0.9154], ["O", 0.6081, 0.4848, 0.5236], ["O", 0.3334, 0.8426, 0.8228], ["Al", 0.6364, 0.1578, 0.5477], ["O", 0.2144, 0.3424, 0.7433], ["O", 0.4943, 0.9694, 0.9067], ["Al", 0.1863, 0.4856, 0.8437], ["O", 0.7327, 0.5951, 0.9591], ["O", 0.833, 0.2102, 0.733], ["O", 0.7031, 0.8294, 0.6132], ["O", 0.9968, 0.566, 0.5238], ["O", 0.3379, 0.9851, 0.5743], ["O", 0.1545, 0.6701, 0.9705], ["O", 0.7026, 0.9147, 0.9409], ["O", 0.7143, 0.7054, 0.5169], ["Al", 0.0038, 0.0165, 0.7968], ["O", 0.2984, 0.5264, 0.9374], ["O", 0.9071, 0.0791, 0.8334], ["O", 0.7268, 0.7403, 0.7951], ["O", 0.1188, 0.5433, 0.7994], ["O", 0.3659, 0.3671, 0.498], ["O", 0.269, 0.9686, 0.8897], ["O", 0.6, 0.8043, 0.6932], ["Al", 0.1176, 0.0716, 0.6489], ["O", 0.5127, 0.8811, 0.7636], ["O", 0.9084, 0.8918, 0.8044], ["O", 0.3686, 0.8885, 0.9724], ["O", 0.2065, 0.0984, 0.6878], ["O", 0.7095, 0.9819, 0.8512], ["O", 0.721, 0.0233, 0.6796], ["O", 0.7995, 0.1055, 0.9173], ["O", 0.9612, 0.0126, 0.7423], ["O", 0.6772, 0.4261, 0.8544], ["O", 0.3914, 0.2308, 0.5919], ["O", 0.2664, 0.1841, 0.5327], ["O", 0.41, 0.3196, 0.9741], ["O", 0.8228, 0.9165, 0.5657], ["Al", 0.3774, 0.1158, 0.5578], ["O", 0.4366, 0.7864, 0.6225], ["O", 0.8948, 0.458, 0.9872], ["O", 0.0348, 0.2873, 0.6842], ["O", 0.2118, 0.4166, 0.6727], ["O", 0.8135, 0.2083, 0.6343], ["O", 0.115, 0.9705, 0.8288], ["O", 0.6209, 0.3218, 0.733], ["O", 0.8076, 0.4457, 0.5691], ["O", 0.2692, 0.6137, 0.8508], ["Hf", 0.4167, 0.8164, 0.5566], ["Al", 0.4015, 0.511, 0.6304], ["O", 0.2657, 0.182, 0.8233], ["O", 0.8775, 0.3157, 0.8646], ["O", 0.1007, 0.1225, 0.8991], ["O", 0.1153, 0.5609, 0.5894], ["O", 0.6185, 0.066, 0.7636], ["Al", 0.8499, 0.9502, 0.8475], ["O", 0.3869, 0.8656, 0.4976], ["O", 0.9209, 0.4898, 0.8305], ["Al", 0.4431, 0.5991, 0.7419], ["O", 0.455, 0.3842, 0.6517], ["Al", 0.591, 0.3005, 0.843], ["O", 0.3072, 0.8896, 0.6968], ["Al", 0.7517, 0.3057, 0.7571], ["Al", 0.3748, 0.8974, 0.9171], ["Hf", 0.8021, 0.1768, 0.8642], ["O", 0.5011, 0.1169, 0.5292], ["Al", 0.3211, 0.3675, 0.7078], ["O", 0.2898, 0.5949, 0.6448], ["Al", 0.2019, 0.9363, 0.5717], ["O", 0.0704, 0.1488, 0.7813], ["O", 0.0927, 0.3475, 0.8513], ["Hf", 0.7896, 0.538, 0.6221], ["O", 0.2805, 0.3939, 0.8207], ["O", 0.98, 0.0874, 0.67], ["Al", 0.056, 0.8277, 0.6304], ["O", 0.1436, 0.942, 0.6237], ["O", 0.1041, 0.1756, 0.4786], ["O", 0.1415, 0.3608, 0.5479], ["O", 0.6612, 0.0735, 0.5943], ["O", 0.9776, 0.6927, 0.7985], ["O", 0.0953, 0.1605, 0.6068]]}, "structure_after_r2scan": {"lattice_angstrom": [[12.219, 0.0, 0.0], [0.0, 12.219, 0.0], [0.0, 0.0, 32.505]], "sites_fractional": [["In", 0.0239, 0.9869, 0.4753], ["In", 0.2483, 0.216, 0.4661], ["In", 0.0412, 0.536, 0.4627], ["In", 0.2678, 0.7516, 0.462], ["In", 0.5211, 0.9507, 0.4919], ["In", 0.7459, 0.2216, 0.4596], ["In", 0.4767, 0.4481, 0.4768], ["In", 0.7714, 0.7519, 0.4703], ["As", 0.1348, 0.3728, 0.4243], ["As", 0.3947, 0.1014, 0.4277], ["As", 0.1344, 0.8755, 0.4205], ["As", 0.3893, 0.605, 0.426], ["As", 0.62, 0.3654, 0.4225], ["As", 0.888, 0.1082, 0.4211], ["As", 0.6258, 0.868, 0.4272], ["As", 0.8809, 0.6232, 0.4211], ["In", 0.0, 0.2531, 0.3772], ["In", 0.2583, 0.0073, 0.3761], ["In", 0.0018, 0.753, 0.3752], ["In", 0.2521, 0.4995, 0.376], ["In", 0.4909, 0.2397, 0.3763], ["In", 0.7453, 0.9973, 0.3769], ["In", 0.5012, 0.7473, 0.3781], ["In", 0.7479, 0.4971, 0.3762], ["As", 0.125, 0.125, 0.3289], ["As", 0.375, 0.375, 0.3289], ["As", 0.125, 0.625, 0.3289], ["As", 0.375, 0.875, 0.3289], ["As", 0.625, 0.125, 0.3289], ["As", 0.875, 0.375, 0.3289], ["As", 0.625, 0.625, 0.3289], ["As", 0.875, 0.875, 0.3289], ["In", 0.0, 0.0, 0.2819], ["In", 0.25, 0.25, 0.2819], ["In", 0.0, 0.5, 0.2819], ["In", 0.25, 0.75, 0.2819], ["In", 0.5, 0.0, 0.2819], ["In", 0.75, 0.25, 0.2819], ["In", 0.5, 0.5, 0.2819], ["In", 0.75, 0.75, 0.2819], ["As", 0.125, 0.375, 0.2349], ["As", 0.375, 0.125, 0.2349], ["As", 0.125, 0.875, 0.2349], ["As", 0.375, 0.625, 0.2349], ["As", 0.625, 0.375, 0.2349], ["As", 0.875, 0.125, 0.2349], ["As", 0.625, 0.875, 0.2349], ["As", 0.875, 0.625, 0.2349], ["In", 0.0, 0.25, 0.188], ["In", 0.25, 0.0, 0.188], ["In", 0.0, 0.75, 0.188], ["In", 0.25, 0.5, 0.188], ["In", 0.5, 0.25, 0.188], ["In", 0.75, 0.0, 0.188], ["In", 0.5, 0.75, 0.188], ["In", 0.75, 0.5, 0.188], ["As", 0.125, 0.125, 0.141], ["As", 0.375, 0.375, 0.141], ["As", 0.125, 0.625, 0.141], ["As", 0.375, 0.875, 0.141], ["As", 0.625, 0.125, 0.141], ["As", 0.875, 0.375, 0.141], ["As", 0.625, 0.625, 0.141], ["As", 0.875, 0.875, 0.141], ["In", 0.9927, 0.0105, 0.0918], ["In", 0.2491, 0.2498, 0.0913], ["In", 0.9955, 0.5052, 0.0931], ["In", 0.255, 0.7459, 0.0955], ["In", 0.4967, 0.0004, 0.0942], ["In", 0.7538, 0.2477, 0.0923], ["In", 0.4995, 0.4993, 0.0935], ["In", 0.7442, 0.7576, 0.0944], ["As", 0.1283, 0.3859, 0.0439], ["As", 0.3502, 0.0981, 0.0457], ["As", 0.1119, 0.8609, 0.0538], ["As", 0.3879, 0.6396, 0.0432], ["As", 0.6123, 0.3589, 0.0473], ["As", 0.8816, 0.1416, 0.0361], ["As", 0.6402, 0.9006, 0.0455], ["As", 0.8819, 0.6477, 0.0506], ["In", 0.9808, 0.3074, 0.9908], ["In", 0.2298, 0.9509, 0.997], ["In", 0.0135, 0.7706, 0.9901], ["In", 0.2357, 0.5354, 0.0015], ["In", 0.5008, 0.2034, 0.0051], ["In", 0.7714, 0.0055, 0.9854], ["In", 0.4844, 0.8094, 0.0041], ["In", 0.7409, 0.5098, 0.0203], ["O", 0.895, 0.8737, 0.8918], ["O", 0.5397, 0.784, 0.8449], ["O", 0.0347, 0.4964, 0.7102], ["O", 0.5872, 0.2623, 0.5814], ["Al", 0.8356, 0.7717, 0.602], ["O", 0.8636, 0.6313, 0.6105], ["O", 0.7039, 0.2352, 0.815], ["O", 0.7938, 0.81, 0.731], ["O", 0.2234, 0.7638, 0.5665], ["O", 0.7104, 0.619, 0.6701], ["O", 0.1123, 0.9798, 0.5368], ["O", 0.4536, 0.3128, 0.8799], ["O", 0.4957, 0.5472, 0.6574], ["Al", 0.0838, 0.3595, 0.7153], ["O", 0.3374, 0.7371, 0.903], ["Hf", 0.0918, 0.6563, 0.5518], ["Hf", 0.4044, 0.6812, 0.8479], ["O", 0.8335, 0.6021, 0.7438], ["Al", 0.9565, 0.4036, 0.8825], ["Hf", 0.3874, 0.3853, 0.9297], ["Al", 0.4905, 0.2431, 0.623], ["O", 0.8374, 0.4692, 0.9075], ["O", 0.9437, 0.2551, 0.5676], ["Al", 0.6695, 0.3526, 0.5508], ["Hf", 0.2948, 0.7254, 0.6619], ["Al", 0.6656, 0.9074, 0.5776], ["Hf", 0.0802, 0.9412, 0.8944], ["Hf", 0.2629, 0.9918, 0.8234], ["O", 0.6944, 0.2356, 0.5191], ["Hf", 0.2904, 0.3208, 0.5558], ["Hf", 0.1333, 0.2631, 0.799], ["Al", 0.8666, 0.5445, 0.9506], ["Hf", 0.8027, 0.7811, 0.9292], ["O", 0.9992, 0.3256, 0.7615], ["O", 0.1093, 0.8975, 0.9534], ["O", 0.9266, 0.6732, 0.9446], ["Hf", 0.9787, 0.416, 0.5671], ["Hf", 0.1833, 0.6386, 0.9117], ["Hf", 0.937, 0.4944, 0.7734], ["Hf", 0.1119, 0.5209, 0.6548], ["Hf", 0.689, 0.6605, 0.7281], ["Al", 0.2958, 0.0011, 0.7112], ["O", 0.0221, 0.3191, 0.9291], ["O", 0.5465, 0.5883, 0.8603], ["Hf", 0.0665, 0.1499, 0.5426], ["Al", 0.1184, 0.2412, 0.8995], ["Al", 0.607, 0.598, 0.5429], ["O", 0.6151, 0.1609, 0.8793], ["O", 0.7877, 0.3939, 0.7746], ["O", 0.7281, 0.6806, 0.8852], ["O", 0.5434, 0.87, 0.5527], ["O", 0.3565, 0.4395, 0.5854], ["O", 0.1076, 0.7536, 0.8765], ["O", 0.3979, 0.642, 0.788], ["O", 0.1817, 0.7407, 0.7747], ["O", 0.4425, 0.0153, 0.7113], ["Al", 0.848, 0.7419, 0.7786], ["O", 0.1208, 0.6984, 0.6561], ["Hf", 0.4836, 0.1578, 0.761], ["O", 0.6409, 0.5762, 0.5957], ["Hf", 0.3281, 0.7944, 0.7594], ["Hf", 0.5784, 0.6872, 0.6403], ["O", 0.9556, 0.4076, 0.6289], ["Al", 0.6438, 0.6896, 0.842], ["O", 0.4214, 0.0469, 0.809], ["O", 0.3594, 0.6711, 0.714], ["Hf", 0.534, 0.9342, 0.8192], ["O", 0.5835, 0.0885, 0.9698], ["Hf", 0.5573, 0.4036, 0.6974], ["Hf", 0.5729, 0.9306, 0.7199], ["O", 0.2582, 0.2832, 0.8999], ["O", 0.5352, 0.4621, 0.9347], ["O", 0.1455, 0.6561, 0.4924], ["O", 0.9085, 0.8329, 0.6486], ["O", 0.9994, 0.7658, 0.5798], ["O", 0.5631, 0.1724, 0.6595], ["O", 0.0817, 0.5153, 0.8879], ["Hf", 0.8545, 0.9293, 0.6953], ["Al", 0.3408, 0.2687, 0.8481], ["Hf", 0.944, 0.2257, 0.6305], ["O", 0.6894, 0.0142, 0.5202], ["Hf", 0.1054, 0.6748, 0.8195], ["O", 0.9253, 0.0728, 0.5239], ["Al", 0.6798, 0.1051, 0.6451], ["O", 0.6901, 0.405, 0.6657], ["Hf", 0.6574, 0.5174, 0.9036], ["Al", 0.785, 0.3701, 0.8301], ["O", 0.5701, 0.5446, 0.7365], ["Al", 0.8283, 0.9694, 0.5241], ["Hf", 0.965, 0.1521, 0.7305], ["O", 0.3905, 0.4379, 0.7262], ["O", 0.8776, 0.882, 0.4852], ["O", 0.4719, 0.6496, 0.5431], ["O", 0.3706, 0.2087, 0.7249], ["O", 0.8652, 0.8611, 0.9799], ["O", 0.466, 0.2526, 0.811], ["O", 0.2642, 0.9602, 0.7627], ["Hf", 0.6065, 0.0205, 0.9153], ["O", 0.5945, 0.4583, 0.5248], ["O", 0.3461, 0.8361, 0.8237], ["Al", 0.6226, 0.129, 0.5499], ["O", 0.1951, 0.3099, 0.7452], ["O", 0.4729, 0.953, 0.8885], ["Al", 0.168, 0.4604, 0.8463], ["O", 0.726, 0.5875, 0.9603], ["O", 0.8132, 0.1776, 0.7367], ["O", 0.6861, 0.7969, 0.6141], ["O", 0.9859, 0.5374, 0.5242], ["O", 0.3236, 0.9577, 0.5757], ["O", 0.1439, 0.6594, 0.9719], ["O", 0.671, 0.8813, 0.9416], ["O", 0.7025, 0.6793, 0.5191], ["Al", 0.9817, 0.9892, 0.798], ["O", 0.2849, 0.5134, 0.9392], ["O", 0.8865, 0.0494, 0.836], ["O", 0.7104, 0.706, 0.7953], ["O", 0.098, 0.5123, 0.8017], ["O", 0.3504, 0.3484, 0.4998], ["O", 0.2481, 0.9509, 0.8872], ["O", 0.5835, 0.7739, 0.6952], ["Al", 0.1008, 0.0418, 0.6492], ["O", 0.4986, 0.8467, 0.7658], ["O", 0.8874, 0.8623, 0.8056], ["O", 0.3704, 0.8898, 0.9656], ["O", 0.1959, 0.0705, 0.6856], ["O", 0.6861, 0.9597, 0.8526], ["O", 0.7071, 0.9928, 0.6816], ["O", 0.7767, 0.074, 0.9219], ["O", 0.9426, 0.9837, 0.744], ["O", 0.6617, 0.3975, 0.859], ["O", 0.3752, 0.2017, 0.5936], ["O", 0.2546, 0.1587, 0.5332], ["O", 0.3906, 0.3081, 0.9798], ["O", 0.8096, 0.8858, 0.5675], ["Al", 0.3626, 0.0883, 0.5591], ["O", 0.421, 0.7531, 0.623], ["O", 0.8875, 0.4489, 0.9904], ["O", 0.0147, 0.2577, 0.6861], ["O", 0.1941, 0.3835, 0.6748], ["O", 0.798, 0.1793, 0.6369], ["O", 0.0962, 0.947, 0.8287], ["O", 0.5957, 0.2791, 0.7393], ["O", 0.7897, 0.4164, 0.5709], ["O", 0.2514, 0.5895, 0.8526], ["Hf", 0.4033, 0.7872, 0.5576], ["Al", 0.3855, 0.4777, 0.635], ["O", 0.2463, 0.1598, 0.8284], ["O", 0.8605, 0.2848, 0.8679], ["O", 0.08, 0.1016, 0.9006], ["O", 0.0987, 0.5328, 0.5915], ["O", 0.6069, 0.0286, 0.7686], ["Al", 0.8245, 0.9205, 0.8477], ["O", 0.3733, 0.8433, 0.4991], ["O", 0.9002, 0.461, 0.833], ["Al", 0.4249, 0.5671, 0.7433], ["O", 0.4335, 0.3481, 0.6561], ["Al", 0.5716, 0.278, 0.8493], ["O", 0.2923, 0.8582, 0.6972], ["Al", 0.7275, 0.2679, 0.7614], ["Al", 0.3592, 0.8809, 0.9101], ["Hf", 0.7825, 0.1478, 0.8668], ["O", 0.4873, 0.089, 0.5311], ["Al", 0.305, 0.33, 0.7103], ["O", 0.2738, 0.5626, 0.6484], ["Al", 0.1881, 0.9087, 0.5725], ["O", 0.0496, 0.1232, 0.7838], ["O", 0.0737, 0.3248, 0.854], ["Hf", 0.7705, 0.5062, 0.625], ["O", 0.2617, 0.3699, 0.8233], ["O", 0.9653, 0.0551, 0.6718], ["Al", 0.0405, 0.797, 0.6309], ["O", 0.1258, 0.9127, 0.6237], ["O", 0.0915, 0.1554, 0.4802], ["O", 0.1267, 0.3331, 0.5508], ["O", 0.648, 0.0438, 0.5964], ["O", 0.9574, 0.6626, 0.7971], ["O", 0.0777, 0.1326, 0.608]]}, "definitions": "The barrier for holes is the channel's valence edge less the insulator's, and that for electrons is the insulator's conduction edge less the channel's. By our own rule, the glass's valence edge passes over one filled level for every 20 anions, which in oxides usually puts it 0.2 to 0.7 eV under the highest, and with nitrogen can put it further. Its conduction edge passes over up to as many empty levels that are spread over fewer than ten atoms.", "run_times": ["r²SCAN and HSE06 on the channel's crystal in our DFT code (8 atoms): 52 s on 16 vCPUs (AMD EPYC).", "melt, quench and vibrations of the glass with PET-MAD, 6 runs (110 atoms): 1,183 to 3,055 s each on 4 vCPUs (AMD EPYC, Intel Xeon).", "r²SCAN relaxation of the glass in our DFT code, 6 runs (110 atoms): 103 to 421 s each on 16 vCPUs (AMD EPYC, Intel Xeon).", "levels of the glass in our DFT code, once with HSE06 and twice with dielectric-dependent PBE0, 6 runs (110 atoms): 289 to 497 s each on 16 vCPUs (AMD EPYC).", "melt and quench of the insulator on the channel with PET-MAD, 10 runs (265 atoms): 637 to 1,677 s each on 16 vCPUs (AMD EPYC, Intel Xeon).", "r²SCAN relaxation of the stack in our DFT code, 10 runs (265 atoms): 443 to 1,024 s each on 16 vCPUs (AMD EPYC, Intel Xeon)."]}